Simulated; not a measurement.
{"formula": "WNi2Rh", "space_group": "Pnma", "property": "relaxed structure and formation energy", "method": {"name": "r²SCAN", "program": "dft", "known_error": "On alloys and other crystals with few anions or none in our tests, it missed measured formation enthalpies by 0.05 eV per atom and volumes by 1.5% on average. Its competing phases and elements may have used any of our builds. Put on one zero, their energies agreed within 0.13 meV per atom in nine of ten, but about one magnetic run in fifty ended in another state."}, "notes": ["A learned potential took the relaxation's first steps, and DFT finished it. No distortion of lower symmetry was looked for, except any that an order of spins or orbitals brings, so the crystal may be unstable against one.", "The values with spin–orbit coupling rest on a further run, with no atom moved. All the others leave it out.", "The hull is built from a list of measured and predicted phases of these elements, in the same method. Most of those were relaxed by a learned potential and then loosely by DFT, which in a few left the potential's cell as it was.", "In our tests the cohesive energies of 22 transition metals missed by 0.4 eV per atom on average, and a compound carries its elements' errors in proportion.", "The states at the Fermi level are averaged over about 0.1 eV.", "A label such as Ni1 counts that element's sites, in the structure's order.", "The formation energy is relative to bcc W, ferromagnetic fcc Ni and fcc Rh.", "Our list of phases has no other structure of this formula, so none was compared."], "values": {"formation_energy_eV_per_atom": -0.149, "energy_above_hull_meV_per_atom": 0, "cohesive_energy_eV_per_atom": 5.83, "band_gap_eV": 0.0, "states_at_fermi_level_per_eV_per_atom": 0.63, "unenhanced_sommerfeld_coefficient_mJ_per_K2_per_mol_of_atoms": 1.48, "density_g_per_cm3": 13.45, "volume_Å3_per_atom": 12.47, "magnetic_order": "none", "formation_energy_with_spin_orbit_eV_per_atom": -0.143, "band_gap_with_spin_orbit_eV": 0.0, "states_at_fermi_level_with_spin_orbit_per_eV_per_atom": 0.64, "dimensions_of_bonding": 3, "is_polar": false, "nearest_neighbours_Å": {"W–Ni": 2.52, "Ni–Rh": 2.57}, "neighbours": {"W": "8 Ni at 2.52 to 2.70 Å and 4 Rh (1 at 2.61, 2 at 2.62 and 1 at 2.64 Å) [anticuboctahedron]", "Ni1": "4 W (1 at 2.52, 2 at 2.56 and 1 at 2.65 Å), 4 Ni (2 at 2.56, 1 at 2.57 and 1 at 2.70 Å) and 4 Rh (1 at 2.60, 2 at 2.62 and 1 at 2.65 Å) [anticuboctahedron]", "Ni2": "4 W (1 at 2.54, 2 at 2.59 and 1 at 2.70 Å), 4 Ni (2 at 2.56, 1 at 2.57 and 1 at 2.70 Å) and 4 Rh (1 at 2.57, 1 at 2.60 and 2 at 2.61 Å) [anticuboctahedron]", "Rh": "8 Ni at 2.57 to 2.65 Å and 4 W (1 at 2.61, 2 at 2.62 and 1 at 2.64 Å) [anticuboctahedron]"}, "shortest_distances_of_other_pairs_Å": {"W–W": 3.6, "Rh–Rh": 3.65}, "lowest_mixture_of_other_formulas": [{"formula": "WNi3", "space_group": "Pmmn", "share_of_atoms": 0.5, "formation_energy_eV_per_atom": -0.068, "structure_is_by_analogy": true}, {"formula": "WNiRh2", "space_group": "Pmmn", "share_of_atoms": 0.5, "formation_energy_eV_per_atom": -0.228, "structure_is_from": "Alexandria"}], "energy_above_that_mixture_meV_per_atom": -1}, "structure": {"cell": {"a": 9.139, "b": 4.222, "c": 5.173}, "sites": [["W", "4c", 0.0774, 0.25, 0.2462], ["Ni", "4c", 0.0811, 0.25, 0.7582], ["Ni", "4c", 0.3367, 0.25, 0.4972], ["Rh", "4c", 0.331, 0.25, 0.9998]], "relaxed_in": "r²SCAN", "before_relaxation": {"source": "a guess, made by putting other elements into another crystal's structure, and relaxing or resizing it with learned potentials", "space_group": "Pnma", "cell": {"a": 9.154, "b": 4.226, "c": 5.186}, "sites": [["W", "4c", 0.0779, 0.25, 0.2459], ["Ni", "4c", 0.0823, 0.25, 0.7585], ["Ni", "4c", 0.3358, 0.25, 0.4966], ["Rh", "4c", 0.3325, 0.25, 0.9974]]}}, "notes_on_the_results": {"notes": ["The relaxed crystal is itself among the listed phases, one built by analogy with a form of WNi₂Ir.", "No lower state came from starting with parallel or opposed spins."]}, "run_times": {"relaxation_and_ground_state": ["The learned potential PET-OMat, first guess at the structure, which DFT may not use (16 atoms): 8 s on 4 vCPUs (Intel Xeon).", "r²SCAN single point, 2 runs (16 atoms): 17 s (168 k-points, light settings) and 20 s (48 k-points, spin-polarised) on 4 vCPUs (AMD EPYC).", "r²SCAN single point, 9 runs (16 atoms): from 10 s to 17 s (both of those: 168 k-points, spin-polarised, light settings) on 16 vCPUs (AMD EPYC), summing to 2.1 min.", "r²SCAN relaxation, 2 runs (16 atoms): 11 s (180 k-points, 5 steps) and 32 s (448 k-points, 4 steps) on 16 vCPUs (AMD EPYC).", "r²SCAN single point with band energies (16 atoms, 252 k-points, bands at 210 k-points): 23 s on 16 vCPUs (AMD EPYC).", "r²SCAN single point with density of states (16 atoms, 108 k-points, 864-point k-mesh for the density of states): 17 s on 16 vCPUs (AMD EPYC).", "r²SCAN+SOC single point with density of states (16 atoms, 108 k-points, 864-point k-mesh for the density of states): 58 s on 16 vCPUs (AMD EPYC).", "Together these used 74 vCPU-minutes."]}}